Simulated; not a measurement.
{"formula": "AgWO4", "space_group": "P2/c", "property": "relaxed structure and formation energy", "method": {"name": "r²SCAN", "program": "dft", "known_error": "On oxides and halides in our tests, it missed measured formation enthalpies by 0.07 eV per atom and volumes by 1% on average. Its competing phases and elements may have used any of our builds. Put on one zero, their energies agreed within 0.13 meV per atom in nine of ten, but about one magnetic run in fifty ended in another state."}, "notes": ["A learned potential took the relaxation's first steps, and DFT finished it. No distortion of lower symmetry was looked for, except any that an order of spins or orbitals brings, so the crystal may be unstable against one.", "The values with spin–orbit coupling rest on a further run, with no atom moved and the spins started along c. All the others leave it out.", "The hull is built from a list of measured and predicted phases of these elements, in the same method. Most of those were relaxed by a learned potential and then loosely by DFT, which in a few left the potential's cell as it was.", "In our tests the cohesive energies of 22 transition metals missed by 0.4 eV per atom on average, and a compound carries its elements' errors in proportion.", "A label such as O1 counts that element's sites, in the structure's order.", "The formation energy is relative to fcc Ag, bcc W and O₂ molecules.", "Its gap is called direct or indirect in the zone of the magnetic cell, which is twice as large as the crystal's primitive cell and folds its bands.", "r²SCAN can choose the wrong magnetic order, or give one to a crystal that really has none."], "caution": "Some of these results are doubtful; see the notes after them.", "values": {"formation_energy_eV_per_atom": -1.558, "energy_above_hull_meV_per_atom": 44, "cohesive_energy_eV_per_atom": 5.26, "band_gap_eV": 0.21, "gap_is_direct": false, "least_direct_gap_eV": 0.41, "density_g_per_cm3": 7.82, "volume_Å3_per_atom": 12.59, "magnetic_order": "antiferromagnetic", "kind_of_order_is_decided_in_this_method": true, "net_moment_μB_per_formula_unit": 0.0, "formation_energy_with_spin_orbit_eV_per_atom": -1.55, "band_gap_with_spin_orbit_eV": 0.2, "dimensions_of_bonding": 3, "is_polar": false, "nearest_neighbours_Å": {"W–O": 1.8, "Ag–O": 2.1}, "neighbours": {"Ag": "6 O (2 at 2.10, 2 at 2.29 and 2 at 2.51 Å) [AgO₆ octahedron, uneven bonds, angles 75 to 107°]", "W": "6 O (2 at 1.80, 2 at 1.90 and 2 at 2.12 Å) [WO₆ octahedron, uneven bonds, angles 73 to 101°]", "O1": "1 W at 1.80 Å and 2 Ag at 2.10 and 2.51 Å", "O2": "2 W at 1.90 and 2.12 Å and 1 Ag at 2.29 Å"}, "shortest_distances_of_other_pairs_Å": {"W–W": 3.23, "Ag–Ag": 3.33, "Ag–W": 3.54}, "lowest_mixture_of_other_formulas": [{"formula": "Ag2W2O7", "space_group": "P-1", "share_of_atoms": 0.917, "formation_energy_eV_per_atom": -1.746, "structure_is_from": "the Materials Project"}, {"formula": "O2", "space_group": "C2/m", "share_of_atoms": 0.083, "formation_energy_eV_per_atom": -0.028, "structure_is_from": "the Materials Project"}], "energy_above_that_mixture_meV_per_atom": 44}, "structure": {"cell": {"a": 4.969, "b": 6.103, "c": 4.991, "beta": 93.4}, "sites": [["Ag", "2e", 0, 0.1812, 0.25], ["W", "2f", 0.5, 0.6685, 0.25], ["O", "4g", 0.2573, 0.1446, 0.5952], ["O", "4g", 0.2978, 0.4045, 0.0483]], "relaxed_in": "r²SCAN", "before_relaxation": {"source": "a calculated one from the Open Quantum Materials Database", "space_group": "P2/c", "cell": {"a": 4.931, "b": 5.928, "c": 5.082, "beta": 90.77}, "sites": [["Ag", "2e", 0, 0.1803, 0.25], ["W", "2f", 0.5, 0.6765, 0.25], ["O", "4g", 0.2545, 0.13, 0.6109], ["O", "4g", 0.2962, 0.4052, 0.0566]]}}, "notes_on_the_results": {"notes": ["In a separate calculation of its elastic constants at 0 K, a strain lowered the structure's energy, so it came out mechanically unstable. These values are for it undistorted.", "Through its 6 O, Ag shares edges with 2 Ag, and corners with 8 W. Through its 6 O, W shares edges with 2 W, and corners with 8 Ag.", "The strongest bonds, judged by their lengths, form a three-dimensional network, which would be layers without the Ag–O bonds of 2.51 Å or more.", "Another structure of this formula, one built by analogy in space group P2_1/c, lies 15 meV per atom above the crystal.", "Without a U, the gap in r²SCAN of a compound with moments on an open d shell can be several times too narrow."]}, "run_times": {"relaxation_and_ground_state": ["The learned potential PET-MAD, first guess at the structure, which DFT may not use (12 atoms): 14 s on 4 vCPUs (AMD EPYC).", "r²SCAN single point, 2 runs (12 atoms): 10 s (60 k-points, spin-polarised) and 11 s (200 k-points, light settings) on 4 vCPUs (AMD EPYC).", "r²SCAN single point, 16 runs (spin-polarised): from 6 s (12 atoms, 224 k-points, light settings) to 36 s (24 atoms, 300 k-points) on 16 vCPUs (AMD EPYC), summing to 3.8 min.", "r²SCAN relaxation, 2 runs (spin-polarised): 20 s (24 atoms, 72 k-points, 5 steps) and 28 s (12 atoms, 240 k-points, 7 steps) on 16 vCPUs (AMD EPYC).", "r²SCAN single point with band energies, 4 runs (24 atoms, spin-polarised): from 11 s (40 k-points, bands at 14 k-points) to 59 s (300 k-points, bands at 150 k-points) on 16 vCPUs (AMD EPYC), summing to 2.7 min.", "r²SCAN+SOC single point with band energies (24 atoms, 40 k-points, bands at 14 k-points): 36 s on 16 vCPUs (AMD EPYC).", "Together these used 2.1 vCPU-hours."]}}